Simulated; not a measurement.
{"formula": "KCeF5", "space_group": "Immm", "property": "effective masses", "method": {"name": "r²SCAN without spin–orbit coupling or phonons, as the bare bands' conductivity masses, averaged over each edge's carriers at 300 K", "program": "The DFT code and BoltzTraP2 26.3.1"}, "notes": ["A carrier's mass is the harmonic mean over directions.", "The distance to the next band is the least at one k-point, among the states within 0.1 eV of the edge.", "Values are capped at 50 mₑ. A heavier mass is only rough, and the interpolation's noise can make it far too light.", "Coordinates of k are in the reciprocal axes of the conventional cell.", "The remaining notes are on the crystal's structure and ground state.", "The gap of a halide in r²SCAN is typically 25 to 35% too narrow, by our tests."], "caution": "Some of these results are doubtful; see the notes after them.", "structure": {"cell": {"a": 4.542, "b": 7.434, "c": 9.381}, "sites": [["K", "2a", 0, 0, 0], ["Ce", "2c", 0.5, 0.5, 0], ["F", "2d", 0.5, 0, 0.5], ["F", "4h", 0, 0.287, 0.5], ["F", "4i", 0, 0, 0.2758]], "relaxed_in": "r²SCAN", "starting_structure": "a calculated one from the Alexandria database"}, "values": {"electron_mass_mₑ": "over 50", "electron_masses_by_direction_mₑ": {"along a": "over 50", "along c": "over 50", "along b": "over 50"}, "electron_density_of_states_mass_mₑ": "over 50", "conduction_bottom_at": "zone-boundary point k = (0.5, 0, 0.5)", "distance_to_the_next_conduction_band_eV": 0.16, "hole_mass_mₑ": 4.3, "hole_masses_by_direction_mₑ": {"along b": 2.8, "along c": 3.2, "along a": 27}, "hole_density_of_states_mass_mₑ": 15, "effective_density_of_valence_states_at_300_K_per_cm3": 1.4e+21, "valence_top_at": "zone-boundary point k = (0, 0, 1)", "distance_to_the_next_valence_band_eV": 0.0}, "ground_state": {"method": "r²SCAN", "program": "dft", "energy_above_hull_meV_per_atom": 108, "magnetic_order": "none"}, "notes_on_the_results": {"notes": ["The conduction band comes within 0.02 eV of its bottom at the zone-boundary point k = (0, 0, 1) too.", "Electrons, whose edge lies at the zone-boundary point k = (0.5, 0, 0.5): 700 mₑ along a, 70000 along c and over 99000 along b, with a harmonic mean of 2100. Their band comes within 0.02 eV of that edge at the zone-boundary point k = (0, 0, 1), where the gap counts as direct. Their density-of-states mass, with all bands and valleys, is 56 mₑ. At the edge's own wavevector, the next band lies 0.16 eV higher. Among the states within 0.1 eV of the edge, that vertical distance is no smaller.", "The conduction band may be cerium's 4f, which r²SCAN misplaces."], "on_the_method": {"known_error": "We have no test on bands as narrow as its electrons' and holes', whose masses depend strongly on the functional, and whose real carriers often hop as small polarons."}}, "run_times": {"this_property": ["r²SCAN single point with band energies, 2 runs (7 atoms, 72 k-points): 7 s (bands at 1 k-point) and 16 s (bands at 71 k-points) on 4 vCPUs (Intel Xeon).", "r²SCAN single point with band energies, 4 runs (7 atoms, 72 k-points): from 6 s (bands at 265 k-points) to 16 s (bands at 320 k-points) on 16 vCPUs (Intel Xeon), summing to 43 s.", "BoltzTraP2, band interpolation and Boltzmann transport (7 atoms, 8 bands, 584 irreducible k-points): 10 s on 4 vCPUs (AMD EPYC).", "Together these used 14 vCPU-minutes."]}}